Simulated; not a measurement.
{"formula": "YZn2In2", "space_group": "I4/mmm", "property": "Bader charges", "method": {"name": "r²SCAN, with Bader's analysis of the density", "program": "our DFT code", "known_error": "In our tests on over 100 crystals, our DFT code's and VASP's mean charges of an element differed by 0.01 e in the median, and by about 0.3 e at most, in perchlorates, where our DFT code's match a calculation with all the electrons."}, "notes": ["A Bader charge is not an oxidation state: in a salt it's usually smaller, and in an alloy it also counts how the atoms share the space.", "Our own script averages the atoms' charges, and gives any maximum of the density on a bond between two like atoms of a non-metal or metalloid to those atoms.", "Electrons between the atoms, as in an electride, count as an atom's unless the density has a maximum there."], "structure": {"cell": {"a": 4.298, "c": 11.436}, "sites": [["Y", "2a", 0, 0, 0], ["Zn", "4e", 0, 0, 0.3983], ["In", "4d", 0, 0.5, 0.25]], "relaxed_in": "r²SCAN", "starting_structure": "a calculated one from the Open Quantum Materials Database"}, "values": {"mean_charges_e": {"Y": 1.65, "Zn": -0.55, "In": -0.27}, "mean_basin_volumes_Å3": {"Y": 18.4, "Zn": 19.7, "In": 23.9}}, "ground_state": {"method": "r²SCAN", "program": "our DFT code", "energy_above_hull_meV_per_atom": 53, "magnetic_order": "none"}, "repeats": [{"of": "Bader's analysis", "report": ["The program critic2 divided VASP's r²SCAN density of our DFT code's structure among the atoms by Bader's method.", "Bader charges, in e, as each element's mean: Y +1.64, Zn −0.54 and In −0.28."]}], "run_times": {"this_property": ["Our DFT code, r²SCAN single point with Bader charges (5 atoms, 864 k-points): 15 s on 4 vCPUs (AMD EPYC)."]}}